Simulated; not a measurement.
{"formula": "Mg3Ag4Al", "space_group": "R-3m", "property": "plasma frequency and Fermi velocity", "method": {"name": "r²SCAN", "program": "The DFT code and BoltzTraP2 26.3.1", "known_error": "In our tests on 28 metals, its plasma frequencies missed the measured ones by 13% in the median and were mostly too high, most of all in the magnets Fe and FeSn, at 1.7 and 2.6 times the measured."}, "notes": ["BoltzTraP2 interpolated the bands from 144 irreducible k-points. The sums over the Fermi surface are at 300 K, without spin–orbit coupling. The plasma frequency is Drude's, unscreened. All electrons are taken to have one mean free path λ, which isn't calculated. Correlations that make electrons heavier are left out."], "values": {"plasma_frequency_eV": 7.7, "rms_fermi_velocity_1e5_m_per_s": 13.1, "resistivity_times_mean_free_path_1e-16_ohm_m2": 11.2, "lowest_plasma_frequency_eV": 7.31, "highest_plasma_frequency_eV": 7.88, "resistivity_times_mean_free_path_along_best_axis_1e-16_ohm_m2": 10.5, "resistivity_times_mean_free_path_along_worst_axis_1e-16_ohm_m2": 12.7}, "structure": {"cell": {"a": 4.614, "c": 22.659}, "sites": [["Mg", "3a", 0, 0, 0], ["Mg", "6c", 0, 0, 0.2504], ["Ag", "6c", 0, 0, 0.1273], ["Ag", "6c", 0, 0, 0.3779], ["Al", "3b", 0, 0, 0.5]], "relaxed_in": "r²SCAN", "starting_structure": "a calculated one, made by putting other elements into a structure from the Materials Project or the Crystallography Open Database and relaxing it with the learned potential PET-OMat"}, "ground_state": {"method": "r²SCAN", "program": "dft", "energy_above_hull_meV_per_atom": 3, "magnetic_order": "none"}, "notes_on_the_results": {"notes": ["The plasma frequency is 7.88 eV in the ab plane and 7.31 along c, with a root mean square of 7.70. On their own k-mesh, these sums have 0.23 states per eV and atom at the Fermi level.", "The resistivity times λ is 10.5 × 10⁻¹⁶ Ω m² in the ab plane and 12.7 along c, with a harmonic mean of 11.2."]}, "run_times": {"this_property": ["r²SCAN single point with band energies, 2 runs (8 atoms, 392 k-points): 13 s (bands at 58 k-points) and 17 s (bands at 144 k-points) on 4 vCPUs (AMD EPYC).", "r²SCAN single point with band energies (8 atoms, 392 k-points, bands at 320 k-points): 9 s on 16 vCPUs (AMD EPYC).", "BoltzTraP2, band interpolation and Boltzmann transport, 2 runs (8 atoms, 5 bands): 18 s (58 irreducible k-points) and 18 s (144 irreducible k-points) on 4 vCPUs (AMD EPYC).", "Together these used 6.8 vCPU-minutes."]}}